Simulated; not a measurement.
{"formula": "C18H18N2O8", "space_group": "P-1", "property": "electric field gradients and quadrupole couplings", "method": {"name": "r²SCAN+rVV10", "program": "dft", "known_error": "In our tests on 74 crystals, 83 quadrupole couplings of various elements lay typically 10% from the measured ones, and within 25% four times in five, though small ones can be far off."}, "notes": ["The gradients are for atoms at rest. Vzz is the tensor's principal value of largest size. A coupling is the size of eQVzz/h, for the isotope's tabulated quadrupole moment Q (Stone, IAEA, INDC(NDS)-0833, 2021). A site's number counts its element's sites in the structure's order.", "Our tests had no ²H, and no ¹⁴N in a molecule. Where water or a CH₃, NH₃ or NH₄ group turns, a measured coupling is an average, and can be far smaller.", "The remaining notes are on the crystal's structure and ground state.", "The gap in r²SCAN+rVV10 is typically 20 to 30% too narrow, by our tests."], "caution": "Some of these results are doubtful; see the notes after them.", "structure": {"cell": {"a": 5.387, "b": 6.792, "c": 11.739, "alpha": 74.96, "beta": 82.71, "gamma": 76.67}, "sites": [["C", "2i", 0.0368, 0.22, 0.0034], ["C", "2i", 0.0764, 0.6182, 0.1859], ["C", "2i", 0.1442, 0.9711, 0.4791], ["C", "2i", 0.1791, 0.9897, 0.3461], ["C", "2i", 0.1947, 0.6879, 0.9483], ["C", "2i", 0.2525, 0.7544, 0.5498], ["C", "2i", 0.3117, 0.5189, 0.1451], ["C", "2i", 0.3758, 0.5524, 0.0234], ["C", "2i", 0.4439, 0.8969, 0.3018], ["H", "2i", 0.0222, 0.5965, 0.2799], ["H", "2i", 0.0451, 0.914, 0.3191], ["H", "2i", 0.134, 0.1532, 0.2981], ["H", "2i", 0.1818, 0.1156, 0.0594], ["H", "2i", 0.23, 0.7224, 0.8531], ["H", "2i", 0.2452, 0.0752, 0.5028], ["H", "2i", 0.269, 0.4673, 0.5585], ["H", "2i", 0.3367, 0.1419, 0.8413], ["H", "2i", 0.4412, 0.4198, 0.2096], ["O", "2i", 0.193, 0.6058, 0.5105], ["O", "2i", 0.369, 0.721, 0.6375], ["O", "2i", 0.391, 0.2146, 0.6328], ["O", "2i", 0.4798, 0.9438, 0.1868], ["N", "2i", 0.0952, 0.2534, 0.8867]], "relaxed_in": "r²SCAN+rVV10", "starting_structure": "a measured one from the Crystallography Open Database"}, "values": {"sites": {"C1": {"Vzz_1e21_V_per_m2": 3.19, "asymmetry": 0.8}, "C2": {"Vzz_1e21_V_per_m2": 3.17, "asymmetry": 0.77}, "C3": {"Vzz_1e21_V_per_m2": -1.41, "asymmetry": 0.26}, "C4": {"Vzz_1e21_V_per_m2": 0.76, "asymmetry": 0.76}, "C5": {"Vzz_1e21_V_per_m2": 3.01, "asymmetry": 0.1}, "C6": {"Vzz_1e21_V_per_m2": 3.89, "asymmetry": 0.87}, "C7": {"Vzz_1e21_V_per_m2": 3.33, "asymmetry": 0.22}, "C8": {"Vzz_1e21_V_per_m2": 3.43, "asymmetry": 0.35}, "C9": {"Vzz_1e21_V_per_m2": 4.07, "asymmetry": 0.65}, "H1": {"Vzz_1e21_V_per_m2": 2.77, "asymmetry": 0.05, "isotope": "2H", "quadrupole_coupling_size_MHz": 0.191, "highest_NQR_line_MHz": 0.146}, "H2": {"Vzz_1e21_V_per_m2": 2.67, "asymmetry": 0.04, "isotope": "2H", "quadrupole_coupling_size_MHz": 0.184, "highest_NQR_line_MHz": 0.14}, "H3": {"Vzz_1e21_V_per_m2": 2.74, "asymmetry": 0.06, "isotope": "2H", "quadrupole_coupling_size_MHz": 0.189, "highest_NQR_line_MHz": 0.145}, "H4": {"Vzz_1e21_V_per_m2": 2.65, "asymmetry": 0.08, "isotope": "2H", "quadrupole_coupling_size_MHz": 0.183, "highest_NQR_line_MHz": 0.141}, "H5": {"Vzz_1e21_V_per_m2": 2.81, "asymmetry": 0.08, "isotope": "2H", "quadrupole_coupling_size_MHz": 0.194, "highest_NQR_line_MHz": 0.149}, "H6": {"Vzz_1e21_V_per_m2": 2.59, "asymmetry": 0.01, "isotope": "2H", "quadrupole_coupling_size_MHz": 0.179, "highest_NQR_line_MHz": 0.135}, "H7": {"Vzz_1e21_V_per_m2": 3.16, "asymmetry": 0.09, "isotope": "2H", "quadrupole_coupling_size_MHz": 0.218, "highest_NQR_line_MHz": 0.169}, "H8": {"Vzz_1e21_V_per_m2": 0.86, "asymmetry": 0.38, "isotope": "2H", "quadrupole_coupling_size_MHz": 0.06, "highest_NQR_line_MHz": 0.05}, "H9": {"Vzz_1e21_V_per_m2": 2.74, "asymmetry": 0.08, "isotope": "2H", "quadrupole_coupling_size_MHz": 0.189, "highest_NQR_line_MHz": 0.146}, "O1": {"Vzz_1e21_V_per_m2": 13.1, "asymmetry": 0.34, "isotope": "17O", "quadrupole_coupling_size_MHz": 8.11, "highest_NQR_line_MHz": 2.38}, "O2": {"Vzz_1e21_V_per_m2": -14.7, "asymmetry": 0.09, "isotope": "17O", "quadrupole_coupling_size_MHz": 9.12, "highest_NQR_line_MHz": 2.73}, "O3": {"Vzz_1e21_V_per_m2": -14.2, "asymmetry": 0.3, "isotope": "17O", "quadrupole_coupling_size_MHz": 8.81, "highest_NQR_line_MHz": 2.6}, "O4": {"Vzz_1e21_V_per_m2": 11.4, "asymmetry": 0.16, "isotope": "17O", "quadrupole_coupling_size_MHz": 7.03, "highest_NQR_line_MHz": 2.1}, "N": {"Vzz_1e21_V_per_m2": -7.33, "asymmetry": 0.21, "Vzz_axis": "towards a neighbouring H", "isotope": "14N", "quadrupole_coupling_size_MHz": 3.62, "highest_NQR_line_MHz": 2.91}}}, "ground_state": {"method": "r²SCAN+rVV10", "program": "dft", "energy_above_hull_meV_per_atom": 178, "magnetic_order": "none"}, "notes_on_the_results": {"notes": ["By Löwdin's projections, N's p orbital along the axis of Vzz holds 1.51 electrons, and the two across it 1.19 each on average. These counts move charge from anions to cations, so they compare only between sites with like neighbours, and to about 0.03 electron. In our tests such counts followed large changes of a gradient, but not always those of about 10%.", "Where the asymmetry is near 1, Vzz's sign and axis say little."]}, "run_times": {"this_property": ["r²SCAN+rVV10 single point with electric field gradients (46 atoms, 120 k-points): 23 s on 16 vCPUs (AMD EPYC).", "r²SCAN+rVV10 single point (46 atoms, 120 k-points): 34 s on 16 vCPUs (AMD EPYC).", "Together these used 15 vCPU-minutes."]}}